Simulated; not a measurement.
{"formula": "Tl2NiPd3Se6", "space_group": "P-3m1", "property": "relaxed structure and formation energy", "method": {"name": "r²SCAN", "program": "our DFT code", "known_error": "On compounds other than oxides and halides in our tests, it missed measured formation enthalpies by 0.06 eV per atom and volumes by 1.6% on average. Its competing phases and elements may have used any of our builds. Put on one zero, their energies agreed within 0.13 meV per atom in nine of ten, but about one magnetic run in fifty ended in another state."}, "notes": ["A learned potential took the relaxation's first steps, and DFT finished it. No distortion of lower symmetry was looked for, except any that an order of spins or orbitals brings, so the crystal may be unstable against one.", "The values with spin–orbit coupling rest on a further run, with no atom moved. All the others leave it out. In our tests on six compounds, our DFT code and VASP differed by 0.01 eV per atom on average in the coupling's effect on the formation energy.", "The hull is built from a list of measured and predicted phases of these elements, in the same method. Most of those were relaxed by a learned potential and then loosely by DFT, which in a few left the potential's cell as it was.", "In our tests the cohesive energies of 22 transition metals missed by 0.4 eV per atom on average, and a compound carries its elements' errors in proportion.", "Without spin–orbit coupling, which lowers free atoms of Tl, Pb, Bi and Po, the cohesive energy is too high.", "Our list of phases has no other structure of this formula, so none was compared."], "caution": "Some of these results are doubtful; see the notes after them.", "values": {"formation_energy_eV_per_atom": -0.456, "energy_above_hull_meV_per_atom": 0, "cohesive_energy_eV_per_atom": 3.48, "band_gap_eV": 0.29, "gap_is_direct": false, "least_direct_gap_eV": 0.31, "density_g_per_cm3": 7.65, "volume_Å3_per_atom": 22.81, "magnetic_order": "none", "formation_energy_with_spin_orbit_eV_per_atom": -0.436, "band_gap_with_spin_orbit_eV": 0.24, "least_direct_gap_with_spin_orbit_eV": 0.26, "dimensions_of_bonding": 3, "is_polar": false, "nearest_neighbours_Å": {"Ni–Se": 2.41, "Pd–Se": 2.47, "Tl–Pd": 3.02}, "neighbours": {"Tl": "3 Pd at 3.02 Å and 3 Se at 3.34 Å [6 more Se at 3.74 Å]", "Ni": "6 Se at 2.41 Å [NiSe₆ octahedron, angles 85 to 95°]", "Pd": "4 Se at 2.47 Å and 2 Tl at 3.02 Å [PdSe₄ square, angles 82 to 98°]", "Se": "1 Ni at 2.41 Å, 2 Pd at 2.47 Å and 1 Tl at 3.34 Å"}, "shortest_distances_of_other_pairs_Å": {"Ni–Pd": 3.63, "Pd–Pd": 3.63}, "lowest_mixture_of_other_formulas": [{"formula": "TlPd2Se3", "space_group": "P-3m1", "share_of_atoms": 0.75, "formation_energy_eV_per_atom": -0.456, "structure_is_from": "the Materials Project"}, {"formula": "TlNi2Se3", "space_group": "P-3m1", "share_of_atoms": 0.25, "formation_energy_eV_per_atom": -0.411, "structure_is_by_analogy": true}], "energy_above_that_mixture_meV_per_atom": -12}, "structure": {"cell": {"a": 7.26, "c": 5.997}, "sites": [["Tl", "2d", "1/3", "2/3", 0.3616], ["Ni", "1a", 0, 0, 0], ["Pd", "3e", 0.5, 0, 0], ["Se", "6i", 0.1626, 0.8374, 0.7882]], "relaxed_in": "r²SCAN", "before_relaxation": {"source": "a calculated one from the Open Quantum Materials Database", "space_group": "P-3m1", "cell": {"a": 7.34, "c": 5.976}, "sites": [["Tl", "2d", "1/3", "2/3", 0.3649], ["Ni", "1a", 0, 0, 0], ["Pd", "3e", 0.5, 0, 0], ["Se", "6i", 0.1623, 0.8377, 0.7875]]}}, "notes_on_the_results": {"notes": ["With a gap as narrow as this crystal's, r²SCAN can put the wrong valley lowest, as it does in Ge.", "Through its 3 Se, Tl shares edges with 3 Pd, and corners with 3 Ni. Through its 6 Se, Ni shares edges with 6 Pd, and corners with 6 Tl. Through its 4 Se, Pd shares edges with 2 Tl and 2 Ni, and corners with 4 Pd (Pd–Se–Pd 94°).", "The formation energy is relative to hcp Tl, ferromagnetic fcc Ni, fcc Pd (ferromagnetic in r²SCAN, unlike the real metal; the moments lower that metal by about 10 meV per Pd atom) and trigonal Se.", "No lower state came from starting with parallel or opposed spins.", "The band gap is indirect, from M to a point near k = (0.01, 0.4, 0.09). At their nearest, the two edges' k-points lie 0.13 Å⁻¹ apart. The least direct gap lies at a point near k = (0.01, 0.4, 0.09). Here k is in the reciprocal axes of the conventional cell.", "Spin–orbit coupling changes the gap by at most a third, and on average narrows the direct gaps by under a third of the least one, so the bands are taken not to be inverted by it.", "Without spin–orbit coupling, a narrow gap in r²SCAN of a compound of Sb, Te, Hg or Tl can be too wide as well as too narrow."]}, "run_times": {"relaxation_and_ground_state": ["The learned potential PET-OMat, first guess at the structure, which DFT may not use (12 atoms): 7 s on 4 vCPUs (Intel Xeon).", "Our DFT code, r²SCAN single point, 8 runs (12 atoms): from 14 s (80 k-points, light settings) to 31 s (6×6×6 k-mesh) on 4 vCPUs (Intel Xeon), summing to 2.8 min.", "Our DFT code, r²SCAN single point, 3 runs (24 atoms, spin-polarised, light settings): from 11 s (40 k-points) to 25 s (48 k-points) on 16 vCPUs, summing to 47 s.", "Our DFT code, r²SCAN relaxation (12 atoms, 80 k-points, 7 steps): 37 s on 4 vCPUs (Intel Xeon).", "Our DFT code, r²SCAN relaxation (12 atoms, 150 k-points, 4 steps): 7 s on 16 vCPUs (Intel Xeon).", "Our DFT code, r²SCAN single point with band energies, 3 runs (12 atoms, 150 k-points): from 13 s (bands at 53 k-points) to 14 s (bands at 48 k-points) on 16 vCPUs (Intel Xeon), summing to 41 s.", "Our DFT code, r²SCAN+SOC single point with band energies, 2 runs (12 atoms, 60 k-points): 15 s (bands at 11 k-points) and 64 s (with a search for the band edges over many further k-points) on 16 vCPUs (Intel Xeon).", "Together these used 60 vCPU-minutes."]}}